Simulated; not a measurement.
{"formula": "Cs2YScTe4", "space_group": "P2/m", "property": "orbital make-up of the electronic states", "method": {"name": "r²SCAN+rVV10, with Löwdin's projections of the states", "program": "our DFT code", "known_error": "In our tests on 61 crystals, our DFT code and VASP agreed within 0.05 eV on a centre and 1 point on a share nine times in ten, but another choice of orbitals often changes a share by 10 to 60% of itself, and typically moves a centre by 0.1 eV, or by 0.3 for an early metal's d and 0.7 for a metal's p."}, "notes": ["Our DFT code projects the states on free atoms' orbitals, made orthogonal by Löwdin's method, and our own script averages over energy, so counts and shares are approximate.", "A shell's centre is the mean energy of the middle 80% of its filled states, over all its element's atoms, and its marks are the means around their 10% and 90% points. Its count includes its share of the bonds, so a formally empty shell has one too.", "Energies are from the valence-band top, and states are counted down to −17 eV. A shell may have gaps between its marks, so its centre is a mean and needn't be a level. Weight in a distant band can pull a mark far out, and the centre too.", "The shares of the highest filled and the lowest empty state are means over any states that are degenerate with them. Those within 0.3 eV can differ, since a flatter band nearby can outweigh that state.", "The rest of the states lies in shells that aren't named, such as most elements' outer s, or in no orbital, as between the atoms. Most metals' empty p shells aren't projected on, so their neighbours' counts and shares take in part of that weight.", "The empty d shell of Cs isn't projected on, so the other atoms' shares take in part of that weight.", "The d shells of Y and Sc are wide enough to take in part of the neighbours' states, so their weight in the filled states can be too high.", "These states are calculated without spin–orbit coupling, which would split Cs 5p and Te 5p.", "The remaining notes are on the crystal's structure and ground state.", "The gap in r²SCAN+rVV10 is typically 20 to 30% too narrow, by our tests.", "With spin–orbit coupling a gap in r²SCAN+rVV10 is usually too narrow, so it needn't be nearer the real one than the gap without."], "values": {"filled_shells": {"Cs 5p": {"electrons_per_atom": 6.0, "centre_eV": -8.97, "lower_mark_eV": -9.5, "upper_mark_eV": -8.7}, "Y 4d": {"electrons_per_atom": 1.8, "centre_eV": null, "lower_mark_eV": null, "upper_mark_eV": -1.2}, "Sc 3d": {"electrons_per_atom": 1.6, "centre_eV": null, "lower_mark_eV": null, "upper_mark_eV": -1.1}, "Te 5s": {"electrons_per_atom": 1.8, "centre_eV": -10.35, "lower_mark_eV": -10.8, "upper_mark_eV": -9.1}, "Te 5p": {"electrons_per_atom": 4.9, "centre_eV": -1.81, "lower_mark_eV": -3.0, "upper_mark_eV": -0.8}}, "shares_within_0.3_eV_of_the_valence_band_top_percent": {"Te 5p": 94, "Y 4d": 2, "Sc 3d": 2, "the rest": 2}, "shares_within_0.3_eV_of_the_conduction_band_bottom_percent": {"Sc 3d": 56, "Y 4d": 21, "Te 5p": 5, "the rest": 17}, "shares_of_the_highest_filled_state_percent": {"Te 5p": 98, "the rest": 2}, "shares_of_the_lowest_empty_state_percent": {"Sc 3d": 49, "Y 4d": 26, "Te 5p": 4, "the rest": 21}}, "structure": {"cell": {"a": 7.647, "b": 4.41, "c": 9.184, "beta": 106.07}, "sites": [["Cs", "1a", 0, 0, 0], ["Cs", "1e", 0.5, 0.5, 0], ["Y", "1f", 0, 0.5, 0.5], ["Sc", "1g", 0.5, 0, 0.5], ["Te", "2m", 0.24, 0, 0.6891], ["Te", "2n", 0.2819, 0.5, 0.3158]], "relaxed_in": "r²SCAN+rVV10", "starting_structure": "a calculated one from the Alexandria database"}, "ground_state": {"method": "r²SCAN+rVV10", "program": "our DFT code", "energy_above_hull_meV_per_atom": 9, "magnetic_order": "none"}, "notes_on_the_results": {"notes": ["Part of Y 4d lies far down, among the s bands, which pull its lower mark down to −9.0 eV, and can pull its centre too, which comes out at −2.51 eV, so neither is given as a value.", "Part of Sc 3d lies far down, among the s bands, which pull its lower mark down to −6.0 eV, and can pull its centre too, which comes out at −1.86 eV, so neither is given as a value.", "The highest energy at which Cs 5p holds most of the states is −8.49 eV, and the next band begins 4.85 eV above that."]}, "run_times": {"this_property": ["Our DFT code, r²SCAN+rVV10 single point with density of states (8 atoms, 72 k-points, 728-point k-mesh for the density of states): 42 s on 16 vCPUs (Intel Xeon)."]}}